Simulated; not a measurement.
{"formula": "Ba3AlSe4Cl", "space_group": "Pnma", "property": "electric field gradients and quadrupole couplings", "method": {"name": "r²SCAN+rVV10", "program": "dft", "known_error": "In our tests on 74 crystals, 83 quadrupole couplings of various elements lay typically 10% from the measured ones, and within 25% four times in five, though small ones can be far off."}, "notes": ["The gradients are for atoms at rest. Vzz is the tensor's principal value of largest size. A coupling is the size of eQVzz/h, for the isotope's tabulated quadrupole moment Q (Stone, IAEA, INDC(NDS)-0833, 2021). A site's number counts its element's sites in the structure's order.", "The remaining notes are on the crystal's structure and ground state.", "The gap in r²SCAN+rVV10 is typically 20 to 30% too narrow, by our tests."], "caution": "Some of these results are doubtful; see the notes after them.", "structure": {"cell": {"a": 12.671, "b": 9.872, "c": 8.732}, "sites": [["Ba", "4c", 0.0107, 0.25, 0.085], ["Ba", "8d", 0.1699, 0.0203, 0.5814], ["Al", "4c", 0.392, 0.25, 0.8132], ["Se", "4c", 0.2089, 0.25, 0.8654], ["Se", "4c", 0.4933, 0.25, 0.0399], ["Se", "8d", 0.0744, 0.5451, 0.1888], ["Cl", "4c", 0.2702, 0.25, 0.3386]], "relaxed_in": "r²SCAN+rVV10", "starting_structure": "a measured one from the Crystallography Open Database"}, "values": {"sites": {"Ba1": {"Vzz_1e21_V_per_m2": 3.75, "asymmetry": 0.1, "isotope": "137Ba", "quadrupole_coupling_size_MHz": 21.4, "highest_NQR_line_MHz": 10.7}, "Ba2": {"Vzz_1e21_V_per_m2": 6.09, "asymmetry": 0.5, "isotope": "137Ba", "quadrupole_coupling_size_MHz": 34.7, "highest_NQR_line_MHz": 18.1}, "Al": {"Vzz_1e21_V_per_m2": -0.83, "asymmetry": 0.37, "isotope": "27Al", "quadrupole_coupling_size_MHz": 2.96, "highest_NQR_line_MHz": 0.864}, "Se1": {"Vzz_1e21_V_per_m2": 6.62, "asymmetry": 0.03}, "Se2": {"Vzz_1e21_V_per_m2": 8.55, "asymmetry": 0.05}, "Se3": {"Vzz_1e21_V_per_m2": 8.81, "asymmetry": 0.2}, "Cl": {"Vzz_1e21_V_per_m2": -2.5, "asymmetry": 0.88, "Vzz_axis": "towards a neighbouring Ba", "isotope": "35Cl", "quadrupole_coupling_size_MHz": 4.94, "highest_NQR_line_MHz": 2.77}}}, "ground_state": {"method": "r²SCAN+rVV10", "program": "dft", "energy_above_hull_meV_per_atom": 0, "magnetic_order": "none"}, "notes_on_the_results": {"notes": ["By Löwdin's projections, Cl's p orbital along the axis of Vzz holds 1.85 electrons, and the two across it 1.83 each on average. These counts move charge from anions to cations, so they compare only between sites with like neighbours, and to about 0.03 electron. In our tests an imbalance of under 0.2 electron followed the gradient poorly.", "Where the asymmetry is near 1, Vzz's sign and axis say little."]}, "run_times": {"this_property": ["r²SCAN+rVV10 single point with electric field gradients (36 atoms, 36 k-points): 37 s on 16 vCPUs (Intel Xeon).", "r²SCAN+rVV10 single point (36 atoms, 36 k-points): 54 s on 16 vCPUs (AMD EPYC).", "Together these used 24 vCPU-minutes."]}}